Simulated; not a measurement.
{"material": "amorphous SiO₂/largely crystalline HfO₂ with an oxide layer of 75% Na and 25% Ga", "family": "dipole layers between amorphous silica and largely crystalline hafnia", "design": {"dopant": "Ga", "codopant": "Na", "share": 75}, "added_cations_1e14_per_cm2": {"Ga": 1.81, "Na": 5.44}, "method": "Learned potentials made this structure. NEP89 quenched the two films, and PET-MAD relaxed them, and then, with every mass set to 25 u, melted the middle of the stack at 5000 K, held it at 3200 K for 4.5 ps, cooled it to 1400 K in 9 ps and then to 100 K, and relaxed it. r²SCAN at 500 eV (PAW, Γ point, dipole correction) then relaxed it for up to 12 steps, towards 0.12 eV/Å. Atoms tagged 0 stayed where the potentials put them, and those tagged 2 moved as one body. The undoped stacks' and crystalline oxides' values were calculated beforehand in the DFT code, with the same PAW files. A threshold shift is the vacuum step of a blank, which is the same stack with a layer of HfO₂, less this stack's.", "check_against_measurements": "This method missed its check: for six elements, differences between mean shifts were 0.32 V off, where 0.25 was allowed and predicting no change gives 0.44. That supports a large change's direction, and not its size. The other quantities are unchecked. No measured shift was compared for Ga. No measured shift was compared for Na.", "limits": "There is no silicon channel, gate metal or fixed charge, and the layer was put at the interface by hand. The potentials have no explicit long-range electrostatics. PET-MAD's energies favour large dipoles more than r²SCAN's do, so it probably exaggerates differences between layers. The slab's free faces can set its gap. The melt's height is fixed by an assumed volume for each oxide, which the added thickness mostly repeats.", "note": "This is one small glass. Its step scatters from glass to glass by 0.6 to 1.2 V, depending on the layer, so only the mean of many is a prediction. A state's shares are as the DFT code divides it among the atoms, and another division would give other shares.", "zero_of_the_shifts": "The blank only adds HfO₂ to HfO₂, which should shift nothing, yet its vacuum step lies 0.26 ± 0.05 V from that of the stack with no layer, for an unknown cause. So the zero of these shifts is unsure by about that much, and those from the blank were mostly more negative than the measured ones.", "threshold_shift_of_all_cells_V": {"mean": -1.174, "standard_error": 0.081, "cells": 125, "mean_from_the_stack_with_no_layer": -0.91}, "r2SCAN": {"vacuum_step_hafnia_less_silica_eV": 0.569, "slab_gap_eV": 3.237, "highest_filled_state_shares": {"O": 0.95, "Si": 0.0, "Hf": 0.05, "Na": 0.0, "Ga": 0.0}, "lowest_empty_state_shares": {"O": 0.66, "Si": 0.3, "Hf": 0.0, "Na": 0.03, "Ga": 0.01}, "threshold_shift_V": -2.572, "largest_force_left_eV_per_angstrom": 0.118, "dopants": {"Ga": {"effective_coordination_number": 3.91, "oxygen_bond_angstrom": 1.861, "share_of_its_oxygens_on_Si": 0.5, "share_of_its_oxygens_on_Hf": 0.5}, "Na": {"effective_coordination_number": 4.41, "oxygen_bond_angstrom": 2.373, "share_of_its_oxygens_on_Si": 0.67, "share_of_its_oxygens_on_Hf": 0.44}}, "Si_O_Si_bridges": 43, "oxygens_on_one_Si": 11, "O_O_bonds": 0}, "structure_from_the_learned_potentials": {"cell_angstrom": [10.5, 10.5, 29.0], "elements": "O O Si O Si Si Si O O O O Si O O O O O O O Si O Si O Si O Si Si O O Si O Si O O O O O Si O O Si O Si Si O O Si O O O O Si Si O O O Si O Si O O O O O O O O Si O Si Si O Hf O O Hf O Hf O O Hf O Hf O O O O O Hf Hf O O Hf O O O O Hf O O Hf O O O O O O O Hf Hf O O O O Hf O Hf O Hf Hf O O Hf Hf Hf O O Hf O O Hf O Hf O O O O Hf O Hf O O O O Na O Na O Na Ga Na O O O O Na Ga Na", "tags": "01110001101101101001010101101101101111000100010111111011000110001001110122111111122221211221121121211211112212212122222112221121222221112211212111111111111111", "positions_angstrom": [[1.367, 3.552, 9.295], [0.794, 4.9, 11.475], [7.0, 4.684, 9.816], [4.952, 4.339, 13.204], [2.68, 0.043, 7.5], [1.785, 3.06, 7.799], [7.221, 2.867, 6.184], [5.892, 9.908, 13.441], [8.777, 9.261, 11.302], [1.906, 1.447, 7.732], [3.658, 10.002, 12.905], [4.868, 8.893, 12.441], [5.672, 4.278, 8.887], [5.344, 10.257, 17.741], [6.193, 8.749, 11.38], [3.459, 10.0, 8.846], [2.6, 3.087, 13.802], [0.466, 3.497, 6.874], [2.461, 7.602, 8.826], [1.471, 2.103, 14.498], [6.526, 1.433, 5.783], [3.179, 7.022, 14.118], [8.234, 2.994, 7.536], [7.295, 9.807, 10.864], [9.153, 5.465, 6.806], [6.551, 4.633, 12.907], [7.763, 2.266, 11.43], [6.089, 9.77, 7.017], [6.973, 0.855, 11.284], [4.74, 0.535, 13.673], [8.081, 5.749, 9.125], [10.378, 9.047, 11.098], [1.375, 2.129, 11.327], [5.876, 3.805, 6.397], [0.136, 1.985, 13.549], [0.199, 7.568, 11.654], [6.528, 5.27, 11.321], [1.655, 3.678, 10.874], [10.291, 7.312, 8.119], [7.688, 7.738, 7.594], [4.943, 3.433, 7.708], [9.291, 1.77, 11.391], [8.811, 6.591, 7.927], [9.366, 3.856, 6.654], [3.839, 0.305, 6.352], [3.793, 8.446, 10.977], [5.399, 0.698, 6.749], [3.23, 3.842, 11.34], [10.392, 6.018, 13.795], [2.006, 0.625, 14.722], [4.54, 7.509, 13.301], [0.755, 6.223, 12.504], [8.648, 9.406, 16.242], [5.242, 8.067, 8.807], [7.656, 3.256, 10.164], [1.815, 0.474, 17.41], [3.756, 8.474, 9.378], [8.5, 3.417, 5.264], [6.584, 8.789, 8.184], [4.556, 1.809, 12.579], [2.326, 6.561, 12.77], [1.533, 9.385, 7.204], [3.312, 3.668, 7.497], [7.314, 9.8, 9.233], [7.337, 3.183, 12.726], [0.505, 9.265, 9.596], [5.182, 1.82, 7.939], [0.155, 1.367, 12.089], [8.147, 7.901, 15.758], [3.833, 3.236, 12.777], [1.046, 8.33, 8.382], [0.532, 10.288, 11.947], [8.432, 9.64, 22.201], [4.934, 0.575, 23.728], [6.662, 5.76, 17.494], [10.142, 8.429, 19.251], [1.56, 9.397, 20.028], [4.978, 8.042, 17.691], [6.216, 2.691, 17.239], [0.853, 8.103, 17.27], [1.19, 2.433, 17.676], [10.18, 5.508, 21.92], [1.428, 4.388, 22.205], [3.182, 0.252, 21.917], [3.181, 5.499, 21.91], [8.592, 9.536, 20.172], [10.182, 0.257, 21.909], [7.573, 0.081, 16.033], [1.3, 9.645, 15.955], [6.682, 6.975, 23.302], [1.43, 0.574, 23.73], [9.96, 9.663, 15.246], [1.757, 6.427, 16.63], [1.428, 3.016, 23.679], [0.968, 6.816, 19.621], [7.105, 5.521, 14.14], [4.927, 3.017, 23.683], [6.483, 2.969, 19.175], [3.18, 2.973, 21.723], [0.278, 5.298, 17.308], [3.258, 3.441, 19.629], [8.429, 5.827, 23.736], [3.242, 8.902, 18.224], [4.842, 9.772, 20.171], [10.082, 3.086, 18.55], [1.473, 4.381, 20.109], [10.181, 8.23, 21.722], [6.681, 8.229, 21.718], [6.879, 6.308, 19.383], [10.182, 6.978, 23.307], [4.932, 5.826, 23.724], [5.087, 4.358, 20.006], [10.182, 2.981, 21.722], [2.802, 3.572, 17.696], [3.182, 6.972, 23.298], [3.182, 8.225, 21.714], [10.183, 1.724, 23.303], [6.683, 0.256, 21.911], [6.682, 1.722, 23.307], [2.809, 7.557, 19.7], [6.838, 8.232, 18.503], [8.433, 0.574, 23.729], [1.431, 9.639, 22.2], [3.182, 1.722, 23.307], [10.204, 5.04, 19.207], [7.485, 1.326, 19.331], [8.431, 8.269, 23.675], [3.298, 0.264, 19.099], [4.931, 8.267, 23.672], [8.434, 3.016, 23.677], [4.931, 4.384, 22.204], [6.682, 5.504, 21.913], [8.432, 4.391, 22.207], [4.905, 7.032, 19.578], [4.844, 1.207, 15.117], [8.933, 6.782, 19.306], [1.434, 8.268, 23.673], [4.933, 9.638, 22.201], [4.613, 1.877, 19.361], [6.732, 10.02, 19.455], [1.434, 5.826, 23.731], [3.186, 6.445, 17.921], [6.676, 2.977, 21.726], [9.261, 9.491, 17.747], [9.679, 4.418, 15.223], [0.838, 2.853, 15.754], [8.994, 7.845, 13.691], [2.017, 1.767, 19.536], [9.67, 1.46, 20.011], [6.844, 6.617, 15.767], [2.835, 0.338, 11.033], [2.338, 8.114, 15.04], [3.083, 5.767, 15.136], [5.236, 7.453, 15.869], [8.033, 4.459, 19.836], [4.169, 6.081, 11.389], [6.067, 0.988, 16.495], [4.505, 4.23, 16.293]]}, "structure_after_r2SCAN": {"cell_angstrom": [10.5, 10.5, 29.0], "elements": "O O Si O Si Si Si O O O O Si O O O O O O O Si O Si O Si O Si Si O O Si O Si O O O O O Si O O Si O Si Si O O Si O O O O Si Si O O O Si O Si O O O O O O O O Si O Si Si O Hf O O Hf O Hf O O Hf O Hf O O O O O Hf Hf O O Hf O O O O Hf O O Hf O O O O O O O Hf Hf O O O O Hf O Hf O Hf Hf O O Hf Hf Hf O O Hf O O Hf O Hf O O O O Hf O Hf O O O O Na O Na O Na Ga Na O O O O Na Ga Na", "tags": "01110001101101101001010101101101101111000100010111111011000110001001110122111111122221211221121121211211112212212122222112221121222221112211212111111111111111", "positions_angstrom": [[1.367, 3.552, 9.295], [0.88, 4.863, 11.471], [7.021, 4.659, 9.8], [5.052, 4.262, 13.147], [2.68, 0.043, 7.5], [1.785, 3.06, 7.799], [7.221, 2.867, 6.184], [6.005, 9.885, 13.358], [8.816, 9.196, 11.281], [1.906, 1.447, 7.732], [3.752, 9.921, 12.924], [4.968, 8.85, 12.416], [5.672, 4.278, 8.887], [5.583, 10.231, 17.554], [6.244, 8.691, 11.32], [3.459, 10.0, 8.846], [2.644, 3.095, 13.667], [0.466, 3.497, 6.874], [2.461, 7.602, 8.826], [1.524, 2.112, 14.38], [6.526, 1.433, 5.783], [3.326, 6.98, 14.03], [8.234, 2.994, 7.536], [7.343, 9.774, 10.862], [9.153, 5.465, 6.806], [6.642, 4.587, 12.866], [7.845, 2.238, 11.371], [6.089, 9.77, 7.017], [7.062, 0.824, 11.281], [4.836, 0.499, 13.61], [8.081, 5.749, 9.125], [10.42, 9.016, 11.105], [1.466, 2.076, 11.27], [5.876, 3.805, 6.397], [0.164, 2.027, 13.454], [0.269, 7.534, 11.638], [6.588, 5.243, 11.296], [1.734, 3.641, 10.862], [10.291, 7.312, 8.119], [7.688, 7.738, 7.594], [4.943, 3.433, 7.708], [9.381, 1.768, 11.249], [8.811, 6.591, 7.927], [9.366, 3.856, 6.654], [3.839, 0.305, 6.352], [3.82, 8.452, 10.963], [5.399, 0.698, 6.749], [3.327, 3.805, 11.25], [10.548, 5.996, 13.799], [2.073, 0.634, 14.546], [4.687, 7.424, 13.197], [0.878, 6.194, 12.485], [8.8, 9.396, 16.053], [5.242, 8.067, 8.807], [7.654, 3.214, 10.101], [1.966, 0.485, 17.238], [3.756, 8.474, 9.378], [8.5, 3.417, 5.264], [6.584, 8.789, 8.184], [4.594, 1.741, 12.483], [2.45, 6.547, 12.678], [1.533, 9.385, 7.204], [3.312, 3.668, 7.497], [7.314, 9.8, 9.233], [7.449, 3.157, 12.666], [0.505, 9.265, 9.596], [5.182, 1.82, 7.939], [0.208, 1.358, 12.019], [8.261, 7.894, 15.606], [3.916, 3.189, 12.696], [1.046, 8.33, 8.382], [0.562, 10.268, 11.935], [8.6, 9.625, 22.006], [5.102, 0.561, 23.534], [6.741, 5.737, 17.366], [10.271, 8.398, 19.079], [1.734, 9.398, 19.836], [5.134, 8.037, 17.544], [6.437, 2.699, 17.035], [0.995, 8.096, 17.132], [1.351, 2.442, 17.546], [10.348, 5.493, 21.725], [1.596, 4.374, 22.01], [3.35, 0.237, 21.722], [3.349, 5.485, 21.716], [8.767, 9.538, 19.984], [10.35, 0.242, 21.714], [7.772, 0.103, 15.776], [1.456, 9.622, 15.823], [6.85, 6.961, 23.107], [1.598, 0.559, 23.535], [10.13, 9.595, 15.069], [1.892, 6.402, 16.508], [1.596, 3.002, 23.484], [1.12, 6.8, 19.443], [7.218, 5.489, 14.065], [5.095, 3.003, 23.488], [6.67, 2.962, 18.98], [3.348, 2.959, 21.528], [0.398, 5.3, 17.169], [3.442, 3.463, 19.439], [8.597, 5.813, 23.541], [3.406, 8.924, 18.018], [5.0, 9.778, 19.972], [10.23, 3.084, 18.401], [1.65, 4.378, 19.915], [10.349, 8.216, 21.528], [6.849, 8.214, 21.524], [6.993, 6.288, 19.278], [10.35, 6.963, 23.113], [5.099, 5.812, 23.53], [5.281, 4.385, 19.802], [10.35, 2.966, 21.527], [2.956, 3.603, 17.519], [3.35, 6.958, 23.103], [3.349, 8.211, 21.519], [10.351, 1.71, 23.108], [6.851, 0.242, 21.717], [6.85, 1.708, 23.112], [2.943, 7.576, 19.521], [6.986, 8.186, 18.377], [8.601, 0.56, 23.534], [1.599, 9.625, 22.006], [3.35, 1.708, 23.112], [10.346, 5.026, 19.076], [7.653, 1.317, 19.132], [8.599, 8.255, 23.48], [3.454, 0.27, 18.934], [5.099, 8.253, 23.478], [8.601, 3.001, 23.482], [5.099, 4.37, 22.009], [6.85, 5.489, 21.718], [8.6, 4.377, 22.012], [5.031, 7.053, 19.434], [4.962, 1.196, 15.03], [9.062, 6.768, 19.153], [1.602, 8.253, 23.479], [5.101, 9.624, 22.006], [4.788, 1.894, 19.143], [6.905, 10.009, 19.277], [1.602, 5.812, 23.536], [3.346, 6.454, 17.76], [6.844, 2.963, 21.531], [9.374, 9.473, 17.567], [9.778, 4.418, 15.241], [0.929, 2.86, 15.643], [9.096, 7.733, 13.589], [2.198, 1.784, 19.366], [9.833, 1.419, 19.814], [6.969, 6.604, 15.675], [2.859, 0.25, 11.119], [2.502, 8.095, 14.92], [3.21, 5.716, 15.021], [5.359, 7.434, 15.714], [8.192, 4.441, 19.67], [4.274, 6.044, 11.326], [6.281, 0.987, 16.334], [4.744, 4.325, 16.26]]}, "run_times": ["melt and quench of 2 cells with the learned potential PET-MAD, 64 runs (158 atoms): 2,685 to 6,241 s each on 4 vCPUs (AMD EPYC, Intel Xeon).", "r²SCAN relaxation, 125 runs (158 atoms): 138 to 780 s each on 16 vCPUs (AMD EPYC, Intel Xeon).", "HSE06 single point, 4 runs (158 atoms): 514 to 1,085 s each on 16 vCPUs (AMD EPYC, Intel Xeon)."]}